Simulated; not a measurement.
{"formula": "ZrFeAs", "space_group": "Pnma", "property": "altermagnetism and spin splitting", "method": {"name": "r²SCAN", "program": "The DFT code and BoltzTraP2 26.3.1", "known_error": "Its classing of a given order agreed with a second analysis for all 137 antiferromagnets in our tests, and r²SCAN overstated the largest splitting by 40% in the one metal that we set against photoemission (Yang et al., arXiv:2405.12575)."}, "notes": ["These values belong to the calculated collinear order, which may well not be the real one, and another order would have others.", "The remaining notes are on the crystal's structure and ground state.", "r²SCAN puts the magnetic metals Cr, Fe and Co too low in energy beside many of their compounds, so one that has been made can seem unstable, most of all where that element is among its competing phases.", "r²SCAN can give a metal moments that are too large, or that the real one lacks, and can choose the wrong order."], "structure": {"cell": {"a": 6.601, "b": 3.711, "c": 7.845}, "sites": [["Zr", "4c", 0.0387, 0.25, 0.1695], ["Fe", "4c", 0.1278, 0.25, 0.5583], ["As", "4c", 0.2616, 0.25, 0.8681]], "relaxed_in": "r²SCAN", "starting_structure": "a calculated one from the Materials Project"}, "values": {"is_altermagnet": true, "largest_spin_moment_within_a_sphere_μB": 2.61, "wave_type": "d", "mean_splitting_in_the_top_1_eV_of_filled_states_eV": 0.086, "mean_splitting_in_the_bottom_1_eV_of_empty_states_eV": 0.054, "largest_splitting_in_those_filled_states_eV": 0.456, "largest_spin_polarisation_of_a_current_percent": 6, "is_clearly_below_other_sorts_of_order": null, "best_other_order_less_best_altermagnet_meV_per_magnetic_atom": 15}, "ground_state": {"method": "r²SCAN", "program": "dft", "energy_above_hull_meV_per_atom": 117, "magnetic_order": "antiferromagnetic"}, "notes_on_the_results": {"notes": ["In the calculated order, spins are parallel out to 3.71 Å, and opposed in all of the Fe–Fe pairs at 4.46 Å and in all at 4.63 Å. The real crystal's pattern can be another.", "It is an altermagnet, of d-wave type. No translation or inversion takes one spin's atoms to the other's, but a twofold screw rotation does. So the two spins' bands are split, with a sign that changes across two surfaces through Γ. Of the orders that were searched, the best that isn't an altermagnet lies 15 meV per Fe higher. An order that alternates from cell to cell is no altermagnet. For each of the 7 distinct ways to double the cell, the one that is most like this order was also run, with no atom moved from this order's own relaxed structure. The lowest of those, which alternates across the (100) planes, lies 21 meV per Fe higher. The energy that is given for the best other order counts the lowest of the doubled cells too.", "The splittings leave out spin–orbit coupling, and are between each band and the same band of the other spin at its k-point. A mean splitting is over a mesh of 1,009 k-points that is skewed to keep off the planes where symmetry allows no splitting. The largest splitting found in the top 1 eV of the filled states is 0.46 eV, between −1.29 and −0.84 eV from the Fermi level, at a point near k = (0.21, 0.38, 0.25). Bands are paired in order of energy, which understates a splitting where they cross. By BoltzTraP2, at 300 K and with one relaxation time for both spins, a current is polarised by up to 6%, one way along [1 0 1] and the other way along [1 0 −1]. Here k is in the reciprocal axes of the conventional cell."]}, "run_times": {"this_property": ["r²SCAN single point with band energies (12 atoms, 448 k-points, bands at 504 k-points, spin-polarised): 74 s on 16 vCPUs (Intel Xeon).", "BoltzTraP2, band interpolation and Boltzmann transport for one spin (12 atoms, 7 bands, 280 irreducible k-points): 2 s on 16 vCPUs (AMD EPYC).", "r²SCAN single point, 8 runs (spin-polarised): from 14 s (12 atoms, 288 k-points) to 69 s (24 atoms, 144 k-points) on 16 vCPUs, summing to 6.4 min.", "Together these used 2.0 vCPU-hours."]}}